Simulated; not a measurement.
{"material": "amorphous SiO₂/largely crystalline HfO₂ with an oxide layer of 50% Mg and 50% V, at 3.6×10¹⁴ cations/cm²", "family": "thinner and thicker dipole layers between amorphous silica and largely crystalline hafnia", "design": {"dopant": "V", "codopant": "Mg", "share": 50, "cations": 4}, "added_cations_1e14_per_cm2": {"Mg": 1.81, "V": 1.81}, "method": "Learned potentials made this structure. NEP89 quenched the two films, and PET-MAD relaxed them, and then, with every mass set to 25 u, melted the middle of the stack at 5000 K, held it at 3200 K for 4.5 ps, cooled it to 1400 K in 9 ps and then to 100 K, and relaxed it. r²SCAN at 500 eV (PAW, Γ point, dipole correction) then relaxed it for up to 12 steps, towards 0.12 eV/Å. Atoms tagged 0 stayed where the potentials put them, and those tagged 2 moved as one body. The undoped stacks' and crystalline oxides' values were calculated beforehand in the DFT code, with the same PAW files. A threshold shift is the vacuum step of a blank, which is the same stack with a layer of HfO₂, less this stack's. The blank's layer has as many cations as this one. What HSE06 adds to the blank is taken from a blank with eight. No cell was tested for whether bonds still join the silica to the hafnia.", "check_against_measurements": "At this dose the method failed its check. With La, Al and Y, mean shifts from the blank were 0.165 V off, where predicting no shift gives 0.166, though the three came out in the measured order. From the stack with no layer, which wasn't the check's zero, they were 0.05 V off. The measured values were interpolated or scaled from other doses, and the other elements and quantities are unchecked at this one. Measured with Mg alone, in other stacks: −0.2 V (Ritzenthaler et al., ICICDT 2015) and −0.5 V (Sato et al., VLSI Symposium 2008), both at unknown doses. No measured shift was compared for V.", "limits": "There is no silicon channel, gate metal or fixed charge, and the layer was put at the interface by hand. The potentials have no explicit long-range electrostatics. PET-MAD's energies favour large dipoles more than r²SCAN's do, so it probably exaggerates differences between layers. The slab's free faces can set its gap. The melt's height is fixed by an assumed volume for each oxide, which the added thickness mostly repeats.", "note": "This is one small glass. Its step scatters from glass to glass by 0.6 to 1.2 V, depending on the layer, so only the mean of many is a prediction. A state's shares are as the DFT code divides it among the atoms, and another division would give other shares.", "zero_of_the_shifts": "The blank only adds HfO₂ to HfO₂, which should shift nothing, yet its vacuum step lies 0.21 ± 0.05 V from that of the stack with no layer, for an unknown cause. So the zero of these shifts is unsure by about that much, and those from the blank were mostly more negative than the measured ones. This layer's mean shift is negative from the blank and positive from the stack with no layer, so the calculation doesn't show which way it moves a threshold.", "threshold_shift_of_all_cells_V": {"mean": -0.188, "standard_error": 0.069, "cells": 125, "mean_from_the_stack_with_no_layer": 0.022}, "r2SCAN": {"vacuum_step_hafnia_less_silica_eV": -1.401, "slab_gap_eV": 2.133, "highest_filled_state_shares": {"Si": 0.0, "O": 0.95, "Hf": 0.04, "V": 0.0, "Mg": 0.0}, "lowest_empty_state_shares": {"Si": 0.01, "O": 0.23, "Hf": 0.02, "V": 0.74, "Mg": 0.0}, "threshold_shift_V": -0.0, "largest_force_left_eV_per_angstrom": 0.098, "dopants": {"Mg": {"effective_coordination_number": 4.56, "oxygen_bond_angstrom": 2.117, "share_of_its_oxygens_on_Si": 0.44, "share_of_its_oxygens_on_Hf": 0.44}, "V": {"effective_coordination_number": 4.04, "oxygen_bond_angstrom": 1.733, "share_of_its_oxygens_on_Si": 0.22, "share_of_its_oxygens_on_Hf": 0.78}}, "Si_O_Si_bridges": 43, "oxygens_on_one_Si": 11, "O_O_bonds": 0}, "structure_from_the_learned_potentials": {"cell_angstrom": [10.5, 10.5, 28.0], "elements": "Si O O Si Si Si Si O O Si Si O Si O O O O O O Si O O Si O O O O Si O Si O Si O O O O O O Si O O O Si O Si O Si Si O Si O Si Si O O Si O O O O O O O Si O Si O O O O O O O O O Hf Hf Hf O O O Hf O Hf O Hf O Hf Hf Hf O O O Hf O O Hf Hf O O Hf Hf O O O Hf O O Hf O O Hf O O O O O Hf Hf O O Hf O O Hf O O Hf Hf O O O O O O O O O O O Hf O O O V O O V O O Mg O O Mg O", "tags": "00011000001101010111011001100101111101110100111110001101111001001010101012121222221222212211211211212121112211121121212211221222211121121121112211111111111", "positions_angstrom": [[0.76, 0.581, 6.001], [4.452, 4.374, 8.167], [8.65, 3.185, 6.89], [3.887, 3.482, 12.195], [9.158, 4.13, 10.625], [4.683, 7.5, 6.7], [5.706, 1.906, 6.094], [0.191, 9.733, 6.708], [2.17, 0.05, 5.348], [8.631, 1.666, 6.301], [6.068, 7.27, 10.656], [4.467, 7.496, 10.458], [9.533, 9.768, 7.85], [8.508, 10.152, 16.61], [4.379, 6.017, 6.088], [9.812, 5.433, 11.364], [1.183, 1.844, 6.926], [2.179, 10.333, 11.358], [9.567, 2.598, 11.04], [9.091, 1.175, 11.724], [5.341, 3.475, 5.829], [5.819, 10.229, 9.393], [6.693, 4.674, 12.217], [3.704, 10.429, 7.604], [3.813, 7.754, 8.056], [4.966, 0.068, 11.806], [9.303, 7.114, 13.362], [9.352, 4.511, 7.494], [2.787, 3.875, 6.19], [0.322, 8.04, 17.318], [4.206, 8.718, 5.71], [1.346, 10.206, 15.654], [10.33, 9.816, 9.299], [7.579, 4.826, 13.576], [2.256, 10.4, 14.361], [7.648, 0.609, 11.16], [7.197, 1.58, 5.551], [6.706, 8.64, 11.269], [3.183, 4.434, 9.239], [6.16, 6.146, 11.811], [8.646, 0.603, 7.543], [3.639, 4.056, 10.722], [1.56, 3.396, 7.138], [2.054, 3.38, 8.683], [3.153, 7.452, 9.474], [8.931, 1.438, 13.313], [10.383, 6.72, 12.19], [3.552, 0.682, 11.24], [2.001, 8.515, 9.764], [7.62, 7.162, 7.849], [9.89, 1.242, 5.308], [4.726, 0.668, 8.634], [6.338, 10.172, 10.94], [5.035, 5.407, 14.711], [8.622, 8.436, 7.846], [0.811, 9.418, 10.601], [6.982, 6.877, 9.347], [3.812, 1.314, 9.78], [5.49, 3.595, 12.418], [9.582, 4.357, 9.09], [0.354, 4.46, 6.859], [0.224, 8.093, 11.436], [4.675, 0.869, 5.374], [4.265, 4.461, 6.543], [10.386, 0.169, 11.662], [3.661, 10.243, 5.978], [2.565, 5.929, 9.381], [8.454, 5.859, 7.265], [1.155, 6.034, 12.982], [5.608, 1.663, 7.711], [7.572, 4.166, 10.956], [6.298, 7.531, 6.962], [2.338, 4.887, 18.369], [6.482, 1.575, 22.69], [2.158, 10.393, 17.08], [5.044, 1.574, 21.164], [6.656, 9.23, 16.39], [10.299, 5.069, 21.16], [6.156, 10.323, 20.877], [8.926, 5.068, 22.628], [3.63, 6.829, 20.685], [10.294, 1.573, 21.161], [7.539, 5.102, 18.077], [5.041, 8.575, 21.17], [3.628, 10.327, 20.682], [7.629, 10.322, 22.262], [8.888, 3.314, 20.677], [3.498, 6.653, 18.621], [7.632, 6.821, 22.262], [7.632, 3.318, 22.26], [2.392, 1.629, 19.004], [10.15, 5.503, 18.988], [3.67, 8.579, 22.642], [0.665, 5.141, 17.229], [4.736, 5.1, 19.124], [8.882, 6.824, 20.677], [3.747, 0.005, 18.491], [8.607, 10.402, 18.634], [1.23, 8.574, 22.689], [5.179, 3.52, 17.069], [2.379, 6.824, 22.267], [7.017, 3.196, 17.758], [6.165, 3.322, 20.869], [10.194, 1.096, 18.904], [0.204, 0.91, 15.733], [3.675, 3.274, 18.57], [0.915, 3.321, 20.869], [6.487, 5.07, 22.69], [1.017, 1.763, 17.555], [7.473, 1.455, 18.566], [0.887, 3.084, 13.572], [2.381, 3.321, 22.263], [4.898, 1.608, 19.038], [4.233, 8.576, 19.024], [0.908, 6.823, 20.876], [2.162, 4.861, 15.564], [0.906, 10.324, 20.876], [8.494, 6.677, 18.622], [2.377, 10.325, 22.266], [8.922, 8.574, 22.632], [4.64, 6.822, 16.957], [8.595, 6.008, 14.742], [3.672, 1.574, 22.638], [3.637, 3.32, 20.681], [3.978, 3.582, 15.377], [6.157, 6.824, 20.878], [1.235, 5.071, 22.689], [10.293, 8.574, 21.162], [5.048, 5.071, 21.165], [10.276, 5.039, 15.094], [7.814, 2.767, 16.038], [0.512, 8.828, 15.916], [8.878, 10.324, 20.675], [7.45, 8.52, 18.273], [5.019, 10.207, 16.906], [6.482, 8.573, 22.692], [6.782, 0.049, 14.864], [10.136, 8.635, 18.69], [1.23, 1.577, 22.691], [10.465, 3.371, 17.278], [8.446, 1.137, 15.181], [1.68, 7.235, 17.651], [3.676, 5.072, 22.634], [8.922, 1.568, 22.635], [1.295, 4.616, 14.048], [9.693, 6.863, 16.859], [4.993, 8.433, 14.834], [5.328, 6.87, 15.435], [3.151, 4.232, 13.408], [7.107, 7.166, 15.702], [4.526, 0.076, 14.787], [4.454, 1.973, 14.594], [3.185, 1.97, 12.183], [1.362, 1.081, 12.952], [2.762, 2.706, 16.778]]}, "structure_after_r2SCAN": {"cell_angstrom": [10.5, 10.5, 28.0], "elements": "Si O O Si Si Si Si O O Si Si O Si O O O O O O Si O O Si O O O O Si O Si O Si O O O O O O Si O O O Si O Si O Si Si O Si O Si Si O O Si O O O O O O O Si O Si O O O O O O O O O Hf Hf Hf O O O Hf O Hf O Hf O Hf Hf Hf O O O Hf O O Hf Hf O O Hf Hf O O O Hf O O Hf O O Hf O O O O O Hf Hf O O Hf O O Hf O O Hf Hf O O O O O O O O O O O Hf O O O V O O V O O Mg O O Mg O", "tags": "00011000001101010111011001100101111101110100111110001101111001001010101012121222221222212211211211212121112211121121212211221222211121121121112211111111111", "positions_angstrom": [[0.76, 0.581, 6.001], [4.452, 4.374, 8.167], [8.65, 3.185, 6.89], [3.862, 3.462, 12.187], [9.149, 4.088, 10.615], [4.683, 7.5, 6.7], [5.706, 1.906, 6.094], [0.191, 9.733, 6.708], [2.17, 0.05, 5.348], [8.631, 1.666, 6.301], [6.061, 7.238, 10.646], [4.461, 7.458, 10.453], [9.533, 9.768, 7.85], [8.401, 10.134, 16.574], [4.379, 6.017, 6.088], [9.779, 5.388, 11.377], [1.183, 1.844, 6.926], [2.189, 10.303, 11.344], [9.583, 2.556, 11.013], [9.092, 1.132, 11.688], [5.341, 3.475, 5.829], [5.804, 10.204, 9.38], [6.68, 4.62, 12.195], [3.704, 10.429, 7.604], [3.813, 7.754, 8.056], [4.972, 0.07, 11.789], [9.241, 7.079, 13.342], [9.352, 4.511, 7.494], [2.787, 3.875, 6.19], [0.201, 8.029, 17.275], [4.206, 8.718, 5.71], [1.251, 10.18, 15.62], [10.335, 9.806, 9.289], [7.549, 4.78, 13.56], [2.185, 10.376, 14.344], [7.659, 0.565, 11.11], [7.197, 1.58, 5.551], [6.683, 8.613, 11.266], [3.183, 4.427, 9.235], [6.167, 6.094, 11.776], [8.646, 0.603, 7.543], [3.634, 4.047, 10.716], [1.56, 3.396, 7.138], [2.054, 3.38, 8.683], [3.15, 7.431, 9.467], [8.902, 1.384, 13.272], [10.34, 6.692, 12.184], [3.548, 0.668, 11.228], [1.997, 8.482, 9.776], [7.62, 7.162, 7.849], [9.89, 1.242, 5.308], [4.726, 0.668, 8.634], [6.333, 10.145, 10.923], [4.958, 5.378, 14.679], [8.622, 8.436, 7.846], [0.803, 9.388, 10.595], [6.984, 6.864, 9.341], [3.815, 1.318, 9.777], [5.466, 3.556, 12.414], [9.582, 4.357, 9.09], [0.354, 4.46, 6.859], [0.194, 8.052, 11.414], [4.675, 0.869, 5.374], [4.265, 4.461, 6.543], [10.392, 0.131, 11.645], [3.661, 10.243, 5.978], [2.555, 5.916, 9.362], [8.454, 5.859, 7.265], [1.115, 6.026, 12.986], [5.608, 1.663, 7.711], [7.563, 4.084, 10.947], [6.298, 7.531, 6.962], [2.216, 4.873, 18.33], [6.307, 1.562, 22.65], [2.049, 10.362, 17.052], [4.869, 1.561, 21.124], [6.555, 9.206, 16.335], [10.124, 5.056, 21.12], [5.981, 10.31, 20.837], [8.752, 5.055, 22.588], [3.455, 6.816, 20.644], [10.119, 1.56, 21.121], [7.455, 5.116, 17.924], [4.867, 8.562, 21.129], [3.453, 10.314, 20.641], [7.454, 10.309, 22.222], [8.714, 3.301, 20.636], [3.379, 6.642, 18.574], [7.457, 6.808, 22.222], [7.458, 3.306, 22.22], [2.258, 1.618, 18.97], [10.005, 5.492, 18.944], [3.496, 8.566, 22.602], [0.549, 5.119, 17.209], [4.603, 5.089, 19.077], [8.707, 6.811, 20.637], [3.637, -0.011, 18.444], [8.453, 10.403, 18.594], [1.055, 8.561, 22.649], [5.082, 3.511, 17.027], [2.204, 6.811, 22.226], [6.938, 3.202, 17.64], [5.99, 3.309, 20.828], [10.055, 1.064, 18.85], [0.11, 0.882, 15.69], [3.556, 3.265, 18.527], [0.741, 3.308, 20.829], [6.313, 5.057, 22.649], [0.898, 1.733, 17.526], [7.352, 1.472, 18.49], [0.849, 3.057, 13.567], [2.206, 3.308, 22.223], [4.762, 1.584, 18.995], [4.117, 8.563, 18.994], [0.734, 6.81, 20.836], [2.092, 4.853, 15.546], [0.732, 10.312, 20.835], [8.367, 6.685, 18.566], [2.202, 10.312, 22.226], [8.748, 8.56, 22.592], [4.543, 6.831, 16.918], [8.518, 5.992, 14.73], [3.497, 1.561, 22.598], [3.462, 3.307, 20.64], [3.887, 3.537, 15.343], [5.982, 6.811, 20.838], [1.061, 5.058, 22.649], [10.118, 8.561, 21.122], [4.873, 5.058, 21.125], [10.203, 5.023, 15.064], [7.727, 2.751, 15.932], [0.414, 8.804, 15.868], [8.704, 10.311, 20.635], [7.313, 8.516, 18.224], [4.914, 10.179, 16.859], [6.308, 8.56, 22.652], [6.696, 0.014, 14.805], [9.998, 8.614, 18.643], [1.055, 1.564, 22.65], [10.354, 3.351, 17.256], [8.359, 1.095, 15.122], [1.558, 7.229, 17.629], [3.501, 5.059, 22.594], [8.747, 1.555, 22.594], [1.23, 4.601, 14.044], [9.578, 6.854, 16.806], [4.87, 8.404, 14.763], [5.218, 6.852, 15.383], [3.1, 4.21, 13.384], [7.002, 7.172, 15.628], [4.44, 0.031, 14.753], [4.367, 1.928, 14.568], [3.159, 1.951, 12.163], [1.342, 1.082, 12.936], [2.654, 2.678, 16.739]]}, "run_times": ["melt and quench of 2 cells with the learned potential PET-MAD, 64 runs (155 atoms): 1,816 to 5,618 s each on 4 vCPUs (AMD EPYC, Intel Xeon).", "r²SCAN relaxation, 128 runs (155 atoms): 90 to 798 s each on 16 vCPUs (AMD EPYC, Intel Xeon).", "HSE06 single point, 4 runs (155 atoms): 434 to 780 s each on 16 vCPUs (AMD EPYC)."]}